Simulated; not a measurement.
{"formula": "SrNiPdGe2", "space_group": "I-4m2", "property": "Bader charges", "method": {"name": "r²SCAN, with Bader's analysis of the density", "program": "our DFT code", "known_error": "In our tests on over 100 crystals, our DFT code's and VASP's mean charges of an element differed by 0.01 e in the median, and by about 0.3 e at most, in perchlorates, where our DFT code's match a calculation with all the electrons."}, "notes": ["A Bader charge is not an oxidation state: in a salt it's usually smaller, and in an alloy it also counts how the atoms share the space.", "Our own script averages the atoms' charges, and gives any maximum of the density on a bond between two like atoms of a non-metal or metalloid to those atoms.", "Electrons between the atoms, as in an electride, count as an atom's unless the density has a maximum there."], "values": {"mean_charges_e": {"Sr": 1.4, "Ni": -0.22, "Pd": -0.66, "Ge": -0.27}, "mean_basin_volumes_Å3": {"Sr": 18.0, "Ni": 15.6, "Pd": 20.3, "Ge": 20.3}}, "structure": {"cell": {"a": 4.283, "c": 10.289}, "sites": [["Sr", "2a", 0, 0, 0], ["Ni", "2c", 0, 0.5, 0.25], ["Pd", "2d", 0, 0.5, 0.75], ["Ge", "4e", 0, 0, 0.3662]], "relaxed_in": "r²SCAN", "starting_structure": "a calculated one from the Alexandria database"}, "ground_state": {"method": "r²SCAN", "program": "our DFT code", "energy_above_hull_meV_per_atom": 33, "magnetic_order": "none"}, "run_times": {"this_property": ["Our DFT code, r²SCAN single point with Bader charges (5 atoms, 972 k-points): 21 s on 4 vCPUs (AMD EPYC)."]}}